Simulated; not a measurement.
{"formula": "Cs3U2O6(AsO4)", "space_group": "C2/c", "property": "relaxed structure and formation energy", "method": {"name": "r²SCAN", "program": "dft", "known_error": "On compounds of Pa to Cm in our tests, with or without rVV10, it missed over 50 measured formation enthalpies by 0.07 to 0.08 eV per atom and 147 volumes by 2.2% on average. Its competing phases and elements may have used any of our builds. Put on one zero, their energies agreed within 0.13 meV per atom in nine of ten, but about one magnetic run in fifty ended in another state."}, "notes": ["A learned potential took the relaxation's first steps, and DFT finished it. No distortion of lower symmetry was looked for, except any that an order of spins or orbitals brings, so the crystal may be unstable against one.", "The values with spin–orbit coupling rest on a further run, with no atom moved. All the others leave it out. With Pa to Cm we haven't tested the coupling's effect on the formation energy against measurement, and it can differ much between functionals and between programs.", "The hull is built from a list of measured and predicted phases of these elements, in the same method. Most of those were relaxed by a learned potential and then loosely by DFT, which in a few left the potential's cell as it was.", "In our tests the cohesive energies of Th to Cm missed by up to 1 eV per atom.", "A label such as Cs1 counts that element's sites, in the structure's order.", "The formation energy is relative to bcc Cs, α-U, black As (not its usual form) and O₂ molecules.", "Our list of phases has no other structure of this formula, so none was compared.", "Uranium has no stable isotope, so this crystal is radioactive.", "Where empty 5f levels set the gap, that in r²SCAN can be far narrower than a hybrid functional's, and we haven't tested it against measurement.", "With spin–orbit coupling a gap in r²SCAN is usually too narrow, so it needn't be nearer the real one than the gap without."], "structure": {"cell": {"a": 13.7, "b": 8.158, "c": 12.878, "beta": 113.93}, "sites": [["Cs", "4a", 0, 0, 0], ["Cs", "8f", 0.2023, 0.2186, 0.3168], ["U", "4b", 0, 0.5, 0], ["U", "4c", 0.25, 0.25, 0], ["As", "4e", 0, 0.7354, 0.25], ["O", "8f", 0.052, 0.3774, 0.6753], ["O", "8f", 0.0735, 0.3355, 0.4619], ["O", "8f", 0.0994, 0.145, 0.8407], ["O", "8f", 0.142, 0.3511, 0.0648], ["O", "8f", 0.2467, 0.056, 0.0725]], "relaxed_in": "r²SCAN", "before_relaxation": {"source": "a guess, made by putting other elements into another crystal's structure, and relaxing or resizing it with learned potentials", "space_group": "C2/c", "cell": {"a": 13.707, "b": 8.244, "c": 12.825, "beta": 113.68}, "sites": [["Cs", "4a", 0, 0, 0], ["Cs", "8f", 0.2041, 0.2243, 0.315], ["U", "4b", 0, 0.5, 0], ["U", "4c", 0.25, 0.25, 0], ["As", "4e", 0, 0.7312, 0.25], ["O", "8f", 0.0537, 0.3833, 0.6767], ["O", "8f", 0.0712, 0.3328, 0.4608], ["O", "8f", 0.0996, 0.1496, 0.8408], ["O", "8f", 0.1438, 0.3588, 0.0633], ["O", "8f", 0.243, 0.0604, 0.0756]]}}, "values": {"formation_energy_eV_per_atom": -2.653, "energy_above_hull_meV_per_atom": 0, "cohesive_energy_eV_per_atom": 5.42, "band_gap_eV": 2.55, "gap_is_direct": true, "least_direct_gap_eV": 2.55, "density_g_per_cm3": 5.6, "volume_Å3_per_atom": 20.56, "magnetic_order": "none", "formation_energy_with_spin_orbit_eV_per_atom": -2.675, "band_gap_with_spin_orbit_eV": 2.05, "least_direct_gap_with_spin_orbit_eV": 2.05, "dimensions_of_bonding": 3, "is_polar": false, "nearest_neighbours_Å": {"As–O": 1.68, "U–O": 1.85, "Cs–O": 3.02}, "neighbours": {"Cs1": "8 O at 3.02 to 3.37 Å [2 more O at 3.71 Å]", "Cs2": "8 O at 3.05 to 3.69 Å [2 more O at 3.82 to 3.92 Å]", "U1": "6 O (2 at 1.86, 2 at 2.15 and 2 at 2.30 Å, the nearest two 180° apart) [UO₆ octahedron, uneven bonds]", "U2": "6 O (2 at 1.85, 2 at 2.14 and 2 at 2.40 Å, the nearest two 180° apart) [UO₆ octahedron, uneven bonds, angles 86 to 94°]", "As": "4 O (2 at 1.68 and 2 at 1.70 Å) [AsO₄ tetrahedron, angles 107 to 114°]", "O1": "1 As at 1.68 Å, 1 U at 2.30 Å and 1 Cs at 3.42 Å", "O2": "1 U at 1.86 Å and 3 Cs (1 at 3.02, 1 at 3.19 and 1 at 3.26 Å)", "O3": "1 As at 1.70 Å, 1 U at 2.40 Å and 2 Cs at 3.12 and 3.35 Å", "O4": "2 U at 2.14 and 2.15 Å (137° apart) and 3 Cs (1 at 3.20, 1 at 3.37 and 1 at 3.64 Å)", "O5": "1 U at 1.85 Å and 3 Cs (1 at 3.05, 1 at 3.15 and 1 at 3.69 Å)"}, "shortest_distances_of_other_pairs_Å": {"Cs–U": 3.99, "U–U": 3.99}, "lowest_mixture_of_other_formulas": [{"formula": "Cs6U5O12(AsO4)4", "space_group": "P-1", "share_of_atoms": 0.672, "formation_energy_eV_per_atom": -2.54, "structure_is_from": "the Materials Project"}, {"formula": "Cs2UO4", "space_group": "I4/mmm", "share_of_atoms": 0.328, "formation_energy_eV_per_atom": -2.839, "structure_is_from": "the Materials Project"}], "energy_above_that_mixture_meV_per_atom": -15}, "notes_on_the_results": {"notes": ["Through its 6 O, each U shares corners with 2 U (U–O–U 137°) and 2 As. Through its 4 O, As shares corners with 4 U. That count leaves out Cs.", "The relaxed crystal is itself among the listed phases, one built by analogy with a form of Cs₃U₂PO₁₀.", "No moments survive from a start with parallel spins.", "The band gap is direct, at Γ. The conduction bands are as low at the zone-boundary point k = (0.5, 0.5, −0.5), to within 0.01 eV. Here k is in the reciprocal axes of the conventional cell."]}, "run_times": {"relaxation_and_ground_state": ["The learned potential PET-OMat, first guess at the structure, which DFT may not use (32 atoms): 13 s on 4 vCPUs (AMD EPYC).", "r²SCAN single point, 2 runs (32 atoms): 7 s (15 k-points, spin-polarised) and 10 s (75 k-points) on 16 vCPUs (AMD EPYC).", "r²SCAN single point (32 atoms, 15 k-points): 44 s on 4 vCPUs (Intel Xeon).", "r²SCAN relaxation (32 atoms, 15 k-points, 10 steps): 1.8 min on 16 vCPUs (Intel Xeon).", "r²SCAN single point with band energies, 2 runs (32 atoms, 15 k-points): 25 s (bands at 34 k-points) and 29 s (bands at 50 k-points) on 16 vCPUs (Intel Xeon).", "r²SCAN+SOC single point with band energies, 2 runs (32 atoms, 15 k-points): 37 s (with a search for the band edges over many further k-points) and 44 s (bands at 9 k-points) on 16 vCPUs (Intel Xeon).", "Together these used 73 vCPU-minutes."]}}